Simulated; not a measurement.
{"reaction": "CoCp(CO)(N2) → CoCp(N2) + CO", "what": "Loss of CO from carbonyl(cyclopentadienyl)(dinitrogen)cobalt as a neutral molecule, in the gas", "ligands": {"Cp": "cyclopentadienyl", "CO": "carbonyl", "N2": "dinitrogen"}, "about": "Each species is calculated as one uncharged molecule in vacuum, in its lowest form found, whatever its form in a real solid, liquid or vapour. Molecules are chosen to fill series, and some have never been made.", "series": ["Loss of CO from MCp(CO)(N2) as a neutral molecule, in the gas", "Loss of CO from CoCp(CO)Z (Z neutral) as a neutral molecule, in the gas"], "method": {"program": "The DFT code, in Gaussian basis sets, with all electrons and scalar relativity (X2C).", "structures": "Shapes, conformers and spins were searched with the learned potential OrbMol-v2. The lowest few of each spin were then relaxed in PBE0-D3(BJ), which also gave the harmonic vibrations. That used x2c-TZVPPall on C and H, and the energies' basis on other atoms.", "energies": "Single points on those structures, each with a search for lower electronic states, in x2c-TZVPPall (quadruple zeta from K on) with added diffuse functions, and with no counterpoise correction. Open shells are unrestricted, and so is a singlet where that lowers it. Each species has the spin that is lowest in ωB97M-V, which is the main method. ωB97M(2) is a double hybrid. Its second-order term can fail badly for a partly filled d shell, above all in the first row.", "CCSD(T)": "On restricted Hartree–Fock orbitals, in x2c-TZVPPall, plus MP2's change on going to x2c-QZVPPall with added diffuse functions. Hf to Hg instead have cc-pwCVTZ-PP and cc-pwCVQZ-PP, with core potentials. The valence is correlated, with any shells just under it, and the rest is frozen. It isn't extrapolated to a complete basis.", "thermal_terms": "An ideal gas at 1 bar, of rigid rotors with PBE0-D3(BJ)'s unscaled harmonic vibrations. The entropy of modes under about 100 cm⁻¹ is damped by Grimme's formula. Only one conformer counts, so entropies and free energies of floppy molecules are rough. All the methods share these terms, and the spin–orbit shift.", "charges_and_bond_orders": "Intrinsic charges and spin populations come from the DFT code's own form of intrinsic atomic orbitals, and bond orders are Wiberg–Mayer indices in similar orbitals.", "spin_orbit_coupling": "Only degenerate radicals' first-order lowering is counted, from their PBE0 orbitals, or for a free atom from the DFT code's built-in PBE atom."}, "check_against_measurements": "On 25 measured binding enthalpies of neutral ligands (mostly CO on transition metals, and amines and ethers on group 13), ωB97M-V is off by a mean of 13 kJ/mol (12%), and misses the marks that were set beforehand. Its changes between like molecules are 52% off, and 23 of the 27 clear ones have the right sign. The other methods' mean errors are PBE0-D3(BJ) 14% (a miss), r²SCAN-D4 17% (a miss), ωB97M(2) 27% (a miss), CCSD(T) 9.9% on 18. CCSD(T)'s leaves out 2 cases with a free Cu atom or opposed spins, withheld by a rule made after this check showed that such values can be far off.", "check_of_the_search": "Of 139 random reactions that were searched again, with 2.5 times the effort and other random starts, 0 of 263 species and 2 of 32 saddles came out over 4 kJ/mol lower. The largest fall in a barrier was 41 kJ/mol (13%). The reaction enthalpies moved by a mean of 0.1 kJ/mol (0.04%). That leaves out 1 whose repeat hadn't ended.", "doubts": ["Some of these results are doubtful; see the notes after them."], "products_less_reactants": {"enthalpy_at_298_K_kJ_per_mol": {"ωB97M-V": 95.3, "PBE0-D3(BJ)": 117.0, "r²SCAN-D4": 173.4, "ωB97M(2)": 268.6, "CCSD(T)": 161.3}, "agreement": "The 5 values agree on its sign. They span 173 kJ/mol, or 182% of ωB97M-V's.", "its_parts_kJ_per_mol": {"ωB97M-V electronic energy": 105.0, "spin–orbit shift": 0.0, "PBE0-D3(BJ) zero-point energy": -14.0, "heating to 298 K": 4.3}, "PBE0-D3(BJ)_entropy_at_298_K_J_per_mol_K": 170, "ωB97M-V_Gibbs_energy_at_1_bar_kJ_per_mol": {"298 K": 45, "500 K": 10, "700 K": -25}, "D3(BJ)_dispersion's_part_of_PBE0's_value_kJ_per_mol": 8.6}, "the_broken_bond_in_PBE0-D3(BJ)": {"ligand": "CO", "distances_Å": {"Co–C": 1.73}, "bond_order": 0.99, "relaxed_force_constant_N_per_m": 339, "ligand's_intrinsic_charge_e": -0.15, "ligand's_Bader_charge_e": -0.21, "electronic_energy_to_part_the_unrelaxed_fragments_kJ_per_mol": 146, "their_relaxation_afterwards_kJ_per_mol": {"the rest": -17, "the ligand": -2}}, "ceilings_on_the_rate": {"method": "A rough ceiling, as no path was searched: the equilibrium constant, times the rate at which the two products would rejoin if every collision of hard spheres 5 Å across did so, and at most kT/h. A barrier to rejoining, a change of spin or the need to line up makes the real rate lower, perhaps by powers of ten. It's the forward rate alone, in the high-pressure limit, so a small molecule at a reactor's pressure can be far slower, and a surface far faster. The rates aren't checked against measurements, and an error of 10 kJ/mol changes one 8-fold at 300 °C. The methods share their entropies, whose error can be tenfold too, and isn't in the spread.", "200 °C": {"log10_of_the_rate_per_s": {"ωB97M-V": 8.3, "PBE0-D3(BJ)": 5.9, "r²SCAN-D4": -0.3, "ωB97M(2)": -10.8, "CCSD(T)": 1.0}, "spread_across_methods_in_powers_of_ten": 19.1, "in_ωB97M-V": {"set_by": "the products' parting", "ΔH_kJ_per_mol": 95, "log10_of_the_prefactor_of_exp(−ΔH/RT)_per_s": 18.8}}, "300 °C": {"log10_of_the_rate_per_s": {"ωB97M-V": 10.1, "PBE0-D3(BJ)": 8.1, "r²SCAN-D4": 3.0, "ωB97M(2)": -5.7, "CCSD(T)": 4.1}, "spread_across_methods_in_powers_of_ten": 15.8, "in_ωB97M-V": {"set_by": "the products' parting", "ΔH_kJ_per_mol": 94, "log10_of_the_prefactor_of_exp(−ΔH/RT)_per_s": 18.7}}, "400 °C": {"log10_of_the_rate_per_s": {"ωB97M-V": 11.4, "PBE0-D3(BJ)": 9.7, "r²SCAN-D4": 5.3, "ωB97M(2)": -2.1, "CCSD(T)": 6.2}, "spread_across_methods_in_powers_of_ten": 13.4, "in_ωB97M-V": {"set_by": "the products' parting", "ΔH_kJ_per_mol": 94, "log10_of_the_prefactor_of_exp(−ΔH/RT)_per_s": 18.6}}}, "species": [{"species": "CoCp(CO)(N2)", "name": "carbonyl(cyclopentadienyl)(dinitrogen)cobalt", "formula": "C6H5CoN2O", "spin": "singlet", "spins_tried": ["singlet", "triplet"], "electronic_energies_of_other_low_spins_over_this_one_kJ_per_mol": {"triplet": {"ωB97M-V": 13.0, "PBE0-D3(BJ)": 23.4, "r²SCAN-D4": 63.6, "ωB97M(2)": 172.0}}, "starts_relaxed": {"by the learned potential": 29, "by DFT, until clearly higher": 2}, "in_PBE0-D3(BJ)": {"bonds_to_the_centre": [{"ligand": "Cp", "count": 1, "binds": "by 5 of its 5 possible donor atoms", "distances_Å": {"Co–C": [2.03, 2.088, 2.091, 2.096, 2.098]}, "sum_of_those_bonds'_orders": 1.12, "ligand's_intrinsic_charge_e": -0.43}, {"ligand": "CO", "count": 1, "distances_Å": {"Co–C": 1.73}, "bond_order": 0.99, "relaxed_force_constant_N_per_m": 339, "ligand's_intrinsic_charge_e": -0.15}, {"ligand": "N2", "count": 1, "distances_Å": {"Co–N": 1.775}, "bond_order": 0.58, "relaxed_force_constant_N_per_m": 260, "ligand's_intrinsic_charge_e": -0.08}], "angles_degrees": {"C–Co–Cp": [133], "C–Co–N": [95], "Cp–Co–N": [132]}, "centre's_charge_e": {"intrinsic": 0.66, "Bader": 0.67}, "dipole_moment_D": 2.03, "highest_filled_level_eV": -5.75, "orbital_gap_eV": 4.83, "zero_point_energy_kJ_per_mol": 268.3, "entropy_at_298_K_J_per_mol_K": 397, "strongest_harmonic_infrared_bands_[cm⁻¹,km/mol]": [[563, 40], [605, 42], [826, 57], [2102, 985], [2330, 509]], "atoms_Å": "Co 0.000 0.000 0.000; C 1.354 -1.424 0.509; C 1.318 -0.464 1.565; C -0.001 -0.432 2.043; C -0.768 -1.417 1.333; C 0.075 -2.054 0.411; H 2.221 -1.672 -0.083; H 2.138 0.153 1.892; H -0.385 0.225 2.808; H -1.818 -1.616 1.480; H -0.197 -2.837 -0.278; C 0.743 0.454 -1.495; O 1.260 0.729 -2.477; N -1.330 1.170 -0.117; N -2.165 1.889 -0.167"}}, {"species": "CoCp(N2)", "name": "(cyclopentadienyl)(dinitrogen)cobalt", "formula": "C5H5CoN2", "spin": "triplet", "⟨S²⟩_in_ωB97M-V": 2.027, "spins_tried": ["singlet", "triplet"], "electronic_energies_of_other_low_spins_over_this_one_kJ_per_mol": {"broken-symmetry singlet (a mixture of spins, with ⟨S²⟩ = 0.99 in ωB97M-V)": {"ωB97M-V": 55.4, "PBE0-D3(BJ)": 51.6, "r²SCAN-D4": 47.6, "ωB97M(2)": 28.1}}, "starts_relaxed": {"by the learned potential": 46, "by DFT, until clearly higher": 2}, "in_PBE0-D3(BJ)": {"bonds_to_the_centre": [{"ligand": "Cp", "count": 1, "binds": "by 5 of its 5 possible donor atoms", "distances_Å": {"Co–C": [2.086, 2.134, 2.135, 2.21, 2.211]}, "sum_of_those_bonds'_orders": 0.92, "ligand's_intrinsic_charge_e": -0.71}, {"ligand": "N2", "count": 1, "distances_Å": {"Co–N": 1.802}, "bond_order": 0.6, "relaxed_force_constant_N_per_m": 231, "ligand's_intrinsic_charge_e": -0.12}], "angles_degrees": {"Cp–Co–N": [141]}, "centre's_charge_e": {"intrinsic": 0.83, "Bader": 0.73}, "centre's_intrinsic_spin_population": 1.91, "dipole_moment_D": 0.9, "highest_filled_level_eV": -5.77, "orbital_gap_eV": 4.2, "zero_point_energy_kJ_per_mol": 240.8, "entropy_at_298_K_J_per_mol_K": 369, "strongest_harmonic_infrared_bands_[cm⁻¹,km/mol]": [[472, 36], [796, 50], [810, 51], [1025, 44], [2315, 704]], "atoms_Å": "Co 0.000 0.000 0.000; C -0.571 2.047 0.202; C 0.831 2.048 0.028; C 1.120 1.456 -1.229; C -0.103 1.088 -1.834; C -1.162 1.449 -0.950; H -1.104 2.442 1.053; H 1.555 2.426 0.733; H 2.103 1.304 -1.649; H -0.217 0.625 -2.802; H -2.219 1.352 -1.148; N 1.084 -1.191 0.810; N 1.768 -1.903 1.303"}}, {"species": "CO", "name": "carbon monoxide", "formula": "CO", "smiles": "[C-]#[O+]", "spin": "singlet"}], "notes_on_the_results": {"doubts": ["ωB97M-V's reaction energy is 66 kJ/mol below CCSD(T)'s 171 (both electronic), so the main value is unsure.", "The reaction energy by ωB97M(2) lies 95 kJ/mol outside the range of ωB97M-V, PBE0-D3(BJ) and r²SCAN-D4. Either side may be wrong, as where one determinant describes a species badly.", "In ωB97M-V the triplet of CoCp(CO)(N2) is only 13 kJ/mol higher, which is too little to be sure of its spin.", "CCSD(T) is unsure for CoCp(CO)(N2), whose T1 diagnostic is 0.044."]}, "run_times": ["search over shapes, conformers and spins, with the learned potential OrbMol-v2, 3 runs (2 to 15 atoms): 11 to 108 s each on 4 vCPUs (AMD EPYC, Intel Xeon).", "PBE0-D3(BJ) relaxations and vibrations, in the DFT code, 2 runs (13 to 15 atoms): 718 to 1,180 s each on 8 vCPUs (AMD EPYC).", "single points in four functionals, with PBE0's charges and bond orders, in the DFT code, 4 runs (13 to 15 atoms): 237 to 763 s each on 8 vCPUs (AMD EPYC).", "PBE0-D3(BJ) relaxations and vibrations, in the DFT code (2 atoms): 6 s on 4 vCPUs (AMD EPYC).", "single points in four functionals, with PBE0's charges and bond orders, in the DFT code (2 atoms): 9 s on 4 vCPUs (AMD EPYC).", "CCSD(T) in a triple-zeta basis, and MP2 in a quadruple-zeta one, in the DFT code (15 atoms): 897 s on 16 vCPUs (AMD EPYC).", "CCSD(T) in a triple-zeta basis, and MP2 in a quadruple-zeta one, in the DFT code, in which at least one calculation stopped for want of memory (13 atoms): 472 s on 16 vCPUs (AMD EPYC).", "CCSD(T) in a triple-zeta basis, and MP2 in a quadruple-zeta one, in the DFT code (13 atoms): 2,256 s on 32 vCPUs (Intel Xeon).", "CCSD(T) in a triple-zeta basis, and MP2 in a quadruple-zeta one, in the DFT code (2 atoms): 3 s on 4 vCPUs (AMD EPYC).", "PBE0-D3(BJ) single points of the two unrelaxed fragments, in the DFT code (13 atoms): 28 s on 4 vCPUs (AMD EPYC)."]}